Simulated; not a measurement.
{"formula": "SrPtZn2", "space_group": "R-3m", "property": "Bader charges", "method": {"name": "r²SCAN, with Bader's analysis of the density", "program": "our DFT code", "known_error": "In our tests on over 100 crystals, our DFT code's and VASP's mean charges of an element differed by 0.01 e in the median, and by about 0.3 e at most, in perchlorates, where our DFT code's match a calculation with all the electrons."}, "notes": ["A Bader charge is not an oxidation state: in a salt it's usually smaller, and in an alloy it also counts how the atoms share the space.", "Our own script averages the atoms' charges, and gives any maximum of the density on a bond between two like atoms of a non-metal or metalloid to those atoms.", "Electrons between the atoms, as in an electride, count as an atom's unless the density has a maximum there.", "The values leave out spin–orbit coupling."], "caution": "The crystal's structure or ground state is in some doubt; see the notes after the results.", "values": {"mean_charges_e": {"Sr": 1.41, "Pt": -1.47, "Zn": 0.03}, "mean_basin_volumes_Å3": {"Sr": 20.8, "Pt": 30.8, "Zn": 18.1}}, "structure": {"cell": {"a": 4.355, "c": 16.055}, "sites": [["Sr", "3a", 0, 0, 0], ["Pt", "3b", 0, 0, 0.5], ["Zn", "6c", 0, 0, 0.1971]], "relaxed_in": "r²SCAN", "starting_structure": "a calculated one from the Alexandria database"}, "ground_state": {"method": "r²SCAN", "program": "our DFT code", "energy_above_hull_meV_per_atom": 26, "magnetic_order": "none"}, "notes_on_the_results": {"notes": ["The remaining notes are on the crystal's structure and ground state.", "The crystal lies 26 meV per atom above another structure of this formula, one built by analogy with a form of CaPtZn₂, in space group Pnma."]}, "run_times": {"this_property": ["Our DFT code, r²SCAN single point with Bader charges (4 atoms, 2,560 k-points): 36 s on 4 vCPUs (Intel Xeon)."]}}